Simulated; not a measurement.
{"formula": "Fr2AgMoCl6", "space_group": "Fm-3m", "property": "magnetocrystalline anisotropy and orbital moments", "method": {"name": "r²SCAN with spin–orbit coupling, in the projected form, by second variation", "program": "dft", "known_error": "On insulators with first-row d³ or high-spin d⁵ ions in our tests, it missed the measured anisotropy by up to 0.35 meV per magnetic atom. On eight of those in the DFT code, second variation missed by up to 0.13 meV, which was half of that crystal's measured value, and gave the wrong sign for one with a tiny anisotropy. r²SCAN has no unique form for spins that can tilt. On 60 random magnets with small cells, in the DFT code but with older PAW data and coarser k-meshes, the spin–orbit part in its multicollinear form, which we trust less, differed from the projected form's by a median of 21%, and had the other sign for 6. In the projected form, second variation came within 10% of self-consistent runs for 56 of the 58 of those that had both."}, "notes": ["Spin–orbit coupling is added to the collinear state by second variation. In r²SCAN the spin moments within atomic spheres are Mo ±2.10 μB. This calculation leaves out the U, so its moments and gap differ from the ground state's. Without spin–orbit coupling, and on a rough k-mesh, the gap is about 2.0 eV.", "With 4d and 5d ions we have set three insulators against measurements, whose sizes are uncertain by a factor of two or three. For SrRu₂O₆ and NaOsO₃ r²SCAN gave the measured easy axis, but a smaller size, by up to about five times, or fifteen with canting left out. For (NH₄)₂ReF₆, with rubidium standing in for its ammonium, it gave about twice the size that a powder's susceptibility suggests, and the other sign.", "The anisotropy is for 0 K, and includes the dipolar energy. We haven't tested the orbital moments against measurements.", "The remaining notes are on the crystal's structure and ground state.", "Nearly all the compounds of Fr from which the hull is built are copies of like elements' compounds, so a missing competing phase is likelier than usual.", "r²SCAN+U+rVV10 can choose the wrong magnetic order, or give one to a crystal that really has none."], "caution": "Some of these results are doubtful; see the notes after them.", "values": {"anisotropy_constant_MJ_per_m3": -0.0007, "anisotropy_energy_meV_per_magnetic_atom": -0.0013, "easy_plane_at_right_angles_to": "c", "direction_is_clear_of_the_known_error": false, "orbital_moments_μB": {"spins along c": {"Mo": -0.059, "Cl": 0.002}, "spins along a": {"Mo": -0.059, "Cl": 0.002}}}, "structure": {"cell": {"a": 10.392}, "sites": [["Fr", "8c", 0.25, 0.25, 0.25], ["Ag", "4a", 0, 0, 0], ["Mo", "4b", 0.5, 0.5, 0.5], ["Cl", "24e", 0.261, 0, 0]], "relaxed_in": "r²SCAN+U+rVV10 (U = 2.7 eV on Mo)", "starting_structure": "a guess, made by putting other elements into another crystal's structure, with its cell estimated from like compounds, by learned potentials and a fit to DFT's volumes"}, "ground_state": {"method": "r²SCAN+U+rVV10", "program": "dft", "energy_above_hull_meV_per_atom": 0, "magnetic_order": "antiferromagnetic"}, "notes_on_the_results": {"notes": ["In the calculated order, spins are opposed in 2/3 of the Mo–Mo pairs at 7.35 Å and in none at 10.39 Å. The real crystal's pattern can be another.", "The spins come out lying in the plane at right angles to c. Along c they cost 0.0013 meV per magnetic atom more, so K = −0.0007 MJ/m³, to within about 0.0009 from the k-points and their smearing. K is too near its error, so which direction is easier isn't settled. The order has less symmetry than the crystal, and this is for the domain whose spins are reversed by the shortest step along [011] and kept by that along [110].", "In meV per magnetic atom, the energy along a less that along c is made of +0.0043 from spin–orbit coupling in second variation and −0.0056 from the dipolar fields between the atoms (without a sample's shape). Half the change in each element's spin–orbit energy is Fr +0.0017, Ag −0.0076, Mo +0.0118, Cl −0.0007. That splits what two elements cause together equally between them, and would add up to the first part if second order were exact.", "Orbital moments are means over a site's atoms, projected on orthogonalised (Löwdin) atomic orbitals, in second variation, and positive where parallel to the atom's spin.", "The elements' parts nearly cancel, so second variation may be far off a self-consistent result.", "The dipolar part is summed over the spin density of the run without spin–orbit coupling. It leaves out each atom's field on itself, taking an atom to be all the points that lie nearest to it.", "In its projected form, r²SCAN sees the spin density only along the direction that is being tested, so a tilt of the spins away from that direction has no exchange field.", "The finest k-mesh has 216 points, with a smearing of 0.05 eV. The directions are compared by their free energies at that smearing. The PAW data and the cutoff, of 495 eV, are the defaults of the DFT code.", "The remaining notes are on the crystal's structure and ground state.", "The gap in r²SCAN+U+rVV10 may be too narrow, but a U on Mo or W can also open a gap in a crystal that is really a metal."]}, "run_times": {"this_property": ["r²SCAN single point (20 atoms, 3×3×3 k-mesh, spin-polarised): 17 s on 8 vCPUs (Intel Xeon).", "NumPy and SciPy, dipolar sum over the spin density: 15 s on 8 vCPUs (Intel Xeon).", "r²SCAN single point with force-theorem magnetic anisotropy, continued from the converged state (20 atoms, 3×3×3 k-mesh, 6×6×6 k-mesh for the non-self-consistent bands, spin-polarised): 3.0 min on 8 vCPUs (Intel Xeon).", "Together these used 28 vCPU-minutes."]}}